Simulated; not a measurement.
{"formula": "SrLa2O4", "space_group": "Fd-3m", "property": "surface energy and band edges", "of": {"face": "(1 1 0)", "termination": "half a plane of La, with O at 0.20 Å beneath it as cut"}, "method": {"name": "r²SCAN on a slab, with HSE06 for the band edges that are marked so", "program": "dft", "known_error": "In our tests on ten faces, ionisation energies were on average 0.4 eV off in HSE06 and 0.8 in r²SCAN, and up to 1.1 and 1.7 too low (MgO), and seven faces' affinities 0.3 and 0.4 eV off on average, and up to 0.9 and 1.2; the surface energy is untested."}, "notes": ["The band edges are the crystal's own, and leave out the face's states in the gap.", "The cut leaves half of one plane on each side, and a face that ends in a whole plane can have very different values.", "The cut breaks 8.0 La–O (2.44 Å) and 5.3 Sr–O (2.48 Å) bonds per nm², for the two new faces together.", "The slab is bare and stoichiometric. A learned potential (PET-OMat) chose its cut and starting positions, from which r²SCAN relaxed it, with its middle held. A reconstruction may have been missed.", "The remaining notes are on the crystal's structure and ground state.", "The gap in r²SCAN is typically 20 to 30% too narrow, by our tests."], "caution": "Some of these results are doubtful; see the notes after them.", "structure": {"origin_choice": 2, "cell": {"a": 10.322}, "sites": [["Sr", "8a", 0.125, 0.125, 0.125], ["La", "16d", 0.5, 0.5, 0.5], ["O", "32e", 0.264, 0.264, 0.264]], "relaxed_in": "r²SCAN", "starting_structure": "a calculated one from the Materials Project", "slab": {"atoms": 140, "thickness_A": 18.2, "surface_cell": {"a": 10.32, "b": 14.6, "gamma": 90.0}}}, "values": {"surface_energy_J_per_m2": 1.09, "ionisation_energy_eV": 4.18, "electron_affinity_eV": -0.08, "ionisation_energy_hse06_eV": 4.78, "electron_affinity_hse06_eV": -0.37, "gap_at_face_eV": 2.36, "filled_surface_states_above_valence_top_eV": 0.53, "empty_surface_states_below_conduction_bottom_eV": 1.36, "tensile_surface_stress_averaged_over_directions_N_per_m": -0.3, "outer_atoms_move_out_from_slab_middle_A": {"La": -0.02}}, "ground_state": {"method": "r²SCAN", "program": "dft", "energy_above_hull_meV_per_atom": 72, "magnetic_order": "none"}, "notes_on_the_results": {"notes": ["Relaxing forms new Sr–O bonds of 2.69 Å in place of severed ones.", "It moves O atoms by up to 1.3 Å, so the values are of a face that has rearranged, and may no longer end as it was cut.", "Another cut of this face, which the learned potential puts about as low or lower, wasn't calculated to the end or failed a check.", "The remaining notes are on the crystal's structure and ground state.", "Another structure of this formula, one from the Materials Project in space group Pnma, lies 30 meV per atom below the crystal."]}, "run_times": {"this_property": ["The learned potential PET-OMat, first guess at the structure, which DFT may not use (14 atoms): 15 s on 4 vCPUs (AMD EPYC).", "The learned potential PET-OMat, screening and relaxations of candidate slabs, 3 runs (at most 128 atoms): from 2.1 min (1 face) to 5.6 min (7 faces) on 16 vCPUs, summing to 10 min.", "r²SCAN single point, 11 runs (cell with vacuum): from 19 s (56 atoms, 2 k-points) to 23 min (70 atoms, 48 k-points) on 16 vCPUs, summing to 50 min.", "r²SCAN single point, 5 runs: from 8 s (14 atoms, 42 k-points) to 3.0 min (14 atoms, 864 k-points) on 4 vCPUs (AMD EPYC), summing to 5.4 min.", "r²SCAN relaxation in a fixed cell, 6 runs (cell with vacuum): from 7.6 min (56 atoms, 6 k-points, 8 steps) to 32 min (140 atoms, 4 k-points, 9 steps) on 16 vCPUs (AMD EPYC), summing to 91 min.", "r²SCAN single point with band energies, 3 runs (cell with vacuum): from 6.1 min (84 atoms, 6 k-points, bands at 14 k-points) to 17 min (140 atoms, 4 k-points, bands at 12 k-points) on 16 vCPUs (AMD EPYC), summing to 33 min.", "r²SCAN single point with band energies (14 atoms, 3×3×3 k-mesh, bands at 1 k-point): 4 s on 4 vCPUs (AMD EPYC).", "HSE06 single point with band energies (14 atoms, 3×3×3 k-mesh, bands at 2 k-points): 23 s on 16 vCPUs (AMD EPYC).", "HSE06 single point (56 atoms, 2 k-points, cell with vacuum): 7.8 min on 16 vCPUs (AMD EPYC).", "HSE06 single point (84 atoms, 2 k-points, cell with vacuum): 22 min on 32 vCPUs (AMD EPYC).", "Together these used 63 vCPU-hours.", "These runs were for 4 cuts of its faces together."]}}